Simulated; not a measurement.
{"formula": "LaGaTiO5", "space_group": "C2/c", "property": "Seebeck coefficient against doping and temperature", "of": {"carriers": "holes"}, "method": {"name": "Boltzmann equation at a constant relaxation time, on HSE06's bands with spin–orbit coupling, as our own script fitted them to its levels and r²SCAN's", "program": "The DFT code and BoltzTraP2 26.3.1", "known_error": "In our only tests with gaps over 1 eV in r²SCAN, on three oxides and TiCoSb, whose gaps reach 2.2 eV, it fell short of all 14 measured coefficients, typically by a third."}, "notes": ["BoltzTraP2 interpolated the bands from 310 k-points that symmetry leaves distinct, and misses further points near the edges by about 2 meV.", "Each mass is that of one parabolic band with as many holes and the same conductivity or Seebeck coefficient.", "The values without an axis are for grains of all orientations side by side. In so low a symmetry the axes are the conductivity's principal ones, which are found anew at each doping and temperature.", "While one sign of carrier conducts, the coefficient depends on how the relaxation time changes with energy, and not on its length. The second set of values has scattering in proportion to the density of states, which in doped crystals missed measurements by more, nearly always falling short, and sometimes had the wrong sign.", "Doping only moves the Fermi level in the static crystal's bands, which is crude at 10²¹ per cm³. Phonon drag and polarons are left out, and whether the crystal can be so doped or so heated isn't calculated.", "The remaining notes are on the crystal's structure and ground state.", "In a wide-gap oxide of Ti, V, Nb, Ta, Mo or W, the gap in r²SCAN is typically 0 to 15% below the measured edge of absorption, by our tests."], "caution": "Some of these results are doubtful; see the notes after them.", "values": {"net_doping_per_cm3": [1e+18, 1e+19, 1e+20, 1e+21], "seebeck_coefficient_microvolt_per_K": {"300 K": [691, 493, 298, 130], "600 K": [781, 583, 385, 194], "900 K": [821, 623, 424, 228]}, "seebeck_coefficient_with_scattering_by_density_of_states_microvolt_per_K": {"300 K": [626, 428, 235, 82], "600 K": [725, 527, 330, 148], "900 K": [775, 576, 379, 186]}, "seebeck_coefficient_by_axis_microvolt_per_K": {"best conducting": {"300 K": [693, 495, 301, 132], "600 K": [778, 580, 382, 189], "900 K": [812, 614, 416, 218]}, "second": {"300 K": [686, 488, 293, 131], "600 K": [789, 590, 393, 206], "900 K": [834, 636, 438, 243]}, "third": {"300 K": [692, 494, 298, 122], "600 K": [780, 582, 385, 196], "900 K": [835, 637, 439, 246]}}, "conductivity_over_relaxation_time_1e18_per_ohm_m_s": {"300 K": [0.012, 0.12, 1.2, 11], "600 K": [0.01, 0.1, 1.0, 9.7], "900 K": [0.0087, 0.086, 0.86, 8.2]}, "conductivity_over_relaxation_time_by_axis_1e18_per_ohm_m_s": {"best conducting": {"300 K": [0.023, 0.23, 2.3, 21], "600 K": [0.02, 0.2, 2.0, 18], "900 K": [0.016, 0.16, 1.6, 15]}, "second": {"300 K": [0.0093, 0.093, 0.92, 7.9], "600 K": [0.0079, 0.079, 0.79, 7.5], "900 K": [0.007, 0.07, 0.7, 6.7]}, "third": {"300 K": [0.004, 0.04, 0.4, 3.7], "600 K": [0.0034, 0.034, 0.33, 3.1], "900 K": [0.0029, 0.029, 0.29, 2.8]}}, "fermi_level_below_the_valence_band_top_eV": {"300 K": [-0.14, -0.08, -0.02, 0.06], "600 K": [-0.35, -0.23, -0.11, 0.03], "900 K": [-0.57, -0.39, -0.21, -0.02]}, "conductivity_mass_in_electron_masses": {"300 K": [2.3, 2.3, 2.3, 2.6], "600 K": [2.7, 2.7, 2.7, 2.9], "900 K": [3.3, 3.3, 3.3, 3.4]}, "seebeck_mass_in_electron_masses": {"300 K": [4.6, 4.6, 4.7, 5.0], "600 K": [4.6, 4.6, 4.6, 4.6], "900 K": [4.2, 4.2, 4.2, 4.1]}, "highest_power_factor_over_relaxation_time_1e10_W_per_m_K2_s": {"300 K": 19, "600 K": 37, "900 K": 43}, "doping_at_that_power_factor_per_cm3": {"300 K": 1e+21, "600 K": 1e+21, "900 K": 1e+21}, "seebeck_coefficient_at_that_power_factor_microvolt_per_K": {"300 K": 130, "600 K": 194, "900 K": 228}, "gap_of_these_bands_eV": 4.55}, "structure": {"cell": {"a": 6.709, "b": 9.115, "c": 7.216, "beta": 112.3}, "sites": [["La", "4e", 0, 0.3304, 0.25], ["Ga", "4e", 0, 0.6842, 0.25], ["Ti", "4a", 0, 0, 0], ["O", "4e", 0, 0.0655, 0.25], ["O", "8f", 0.1034, 0.2029, 0.5965], ["O", "8f", 0.1937, 0.4435, 0.9256]], "relaxed_in": "r²SCAN", "starting_structure": "a calculated one from the Alexandria database"}, "ground_state": {"method": "r²SCAN", "program": "dft", "energy_above_hull_meV_per_atom": 30, "magnetic_order": "none"}, "notes_on_the_results": {"notes": ["The bands are r²SCAN's, corrected by a fit to HSE06's own levels at 40 k-points. Near the edges the fit misses a point that is left out of it by about 5 meV, on average.", "The bands have a gap of 4.55 eV, against a gap of 3.35 eV in r²SCAN with spin–orbit coupling. HSE06 places f bands only roughly, so these results would be unreliable if the narrow f bands of La lay near a band edge, which this calculation doesn't tell.", "Within 0.3 eV of their top, the valence bands have maxima at a point near k = (0.31, 0, −0.25) (2 valleys), at Γ (one valley, 0.23 eV lower) and at Γ (one valley, 0.28 eV lower). Here k is in the reciprocal axes of the conventional cell. Valleys with a barrier of under 15 meV between them count as one.", "The highest power factor is sought among the dopings of 10¹⁷ to 10²¹ per cm³ that give the coefficient the carriers' own sign, and leave the Fermi level within 0.5 eV of the gap. At 300, 600 and 900 K it is still rising at one of those limits."]}, "run_times": {"this_property": ["r²SCAN+SOC single point with band energies, 7 runs (16 atoms, 48 k-points): from 11 s (bands at 5 k-points) to 34 s (bands at 88 k-points) on 16 vCPUs, summing to 2.6 min.", "Gaussian-process model of a hybrid's correction to the bands, 3 runs: 2 s each on 4 vCPUs (AMD EPYC), summing to 6 s.", "HSE06+SOC single point with band energies, 2 runs (16 atoms, 3×3×3 k-mesh, light settings): 1.9 min (bands at 12 k-points) and 2.3 min (bands at 18 k-points) on 16 vCPUs.", "BoltzTraP2, band interpolation and Boltzmann transport (16 atoms, 15 bands, 310 irreducible k-points): 8 s on 4 vCPUs (AMD EPYC).", "BoltzTraP2, band interpolation and search for valleys (16 atoms, 15 bands, 310 irreducible k-points): 4 s on 4 vCPUs (AMD EPYC).", "Together these used 1.8 vCPU-hours."]}}